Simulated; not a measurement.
{"step": "H2O* → OH* + H*", "covered_by": "(CH3)3CN*, 5 in the cell, or 2.9 a nm²", "face": "Mo(110)", "about": "Part of a network of reactions for the thermal atomic layer deposition of Mo on itself. The slab was cut from the crystal at rev-vdW-DF2's lattice (a = 3.149 Å), and is 6.7 Å thick, with its lowest 50% of atoms held. In rev-vdW-DF2's tests of this slab with Cl, CO and an adatom, a finer k-mesh than the energies' moved an energy of adsorption by up to 0.03 eV (1.5%), a wider cell (where the site was the same) by 0.02 eV (0.8%), and more held layers by 0.02 eV (0.9%), where the percentages are of those energies' mean size. ", "method": "Plane-wave PAW DFT in our DFT code. rev-vdW-DF2 made the structures and vibrations, from starts that learned potentials proposed, and r²SCAN+rVV10, optB88-vdW and RPBE are single points on those structures. optB88-vdW is close kin to rev-vdW-DF2, so their agreement shows little. RPBE has no dispersion, so it binds large fragments too weakly, to the slab and to each other. A star marks what is adsorbed. Energies are electronic, with no zero-point energy unless they say so. PET-MAD ran with D3 dispersion. The slab is Mo100, with its lowest 50 atoms held, in a cell of 1.75 nm² by 25 Å, with a dipole correction. Its k-mesh is 2×2 shifted for structures and 3×3 for energies, which are extrapolated from a Gaussian smearing of 0.2 eV. Each energy had a search for lower electronic states. rev-vdW-DF2's also tested for a magnet, and the other methods have spin only where it found one. In a bond or a structure the slab's atoms are marked (s) and the layer's (l), and z is from the slab's highest atom under the layer alone. Atoms count as bonded within 1.22 times the sum of their covalent radii plus 0.1 Å, and hollows of different stacking aren't told apart. Wavenumbers are with the slab held still, so by the reduced mass the stretch of a bond to one of its atoms is too low, by up to about half where that atom is much the lighter. The layer is held still too, so the stretch of a heavy atom's bond to one of its light atoms can be several times too low. The layer's copies are spectators, and whatever the equation names is added to them. Every structure has that same count, which stay whole on the slab but are arranged anew, and its energy is taken against the layer alone, as its own search arranged it, which needn't be the lowest way. What is added can squeeze the spectators into the rest of a small cell, which can cost more than on a wide face at this coverage. Only a metal atom that is added, bare or in a complex, may bond to spectators, and not if one of its ligands is their like. Any other bond to one counts as another species, and so as another step. Whether such a layer would form, or last at a process's temperature, isn't tested here. Each reactant and product is at its lowest found, in a cell of its own with the whole layer.", "the_layer_alone_in_rev-vdW-DF2": {"copies_by_their_bonds": {"N to 3 Mo": 5}}, "search": "The learned potential PET-MAD began 18 scans and 40 guesses with the bonds half made, tried tops in 112 further arrangements of the spectators, and refined the lowest. DFT tried 3 of its lowest paths, and a lower one may exist. Moves between sites, of the spectators too, are taken to be faster than the step.", "known_errors": ["Against 15 barriers of small molecules on Ru, Rh, Ir and NiAl, derived from measurements (three are those of functionals that match molecular beams, one of them RPBE), the mean absolute error was 0.41 eV (46% of the mean size) in rev-vdW-DF2, 0.50 (55%) in r²SCAN+rVV10, 0.35 (39%) in optB88-vdW and 0.16 (18%) in RPBE. On average rev-vdW-DF2 put the 7 from the gas 0.56 eV (77%) too low, the 5 splittings on the surface 0.29 eV (31%) too low and the 3 recombinations 0.28 eV (22%) too high. In rev-vdW-DF2, 29 differences between them of over 0.2 eV (0.87 on average) were 58% off, and 86% had the right sign. So rev-vdW-DF2 missed our pass mark (0.2 eV and 25%, with differences under 50% off and 85% right in sign). RPBE met it. Trends between faces are barely tested. No measured case had a halogen, a precursor or a large ligand, or was on Mo or a silicide.", "That check is of clean faces. Among spectators only two values were checked, water's binding among O on Ru and CO's barrier to burning among O on Rh (with 0.44 of a layer, against the measured 0.5), and the mean absolute error was 0.18 eV (20% of the mean size) in rev-vdW-DF2, 0.33 (37%) in r²SCAN+rVV10, 0.18 (21%) in optB88-vdW and 0.27 (30%) in RPBE. These are too few for a pass.", "A lower arrangement may exist. A fragment that is no step's reactant has seldom had such a start.", "Of 161 random states and tops on covered faces, a search twice as long from another seed found one lower by over 0.1 eV for 29 (18%), by 1.12 eV at most, and only a higher one for 25. It found one for 1 of the 2 that had none.", "In 14 random cases with no spin in the narrower cells, VASP's r²SCAN+rVV10 gave the saddles' heights over their two ends within 0.008 eV of this program's on average (1.0% of their mean size), and 0.04 eV at worst."], "outcome": "The top is a saddle that was converged on DFT's forces, with a negative curvature along its mode. DFT relaxations from its two sides gave the structures before and after it. Those could stop at 0.05 eV/Å, so either may be a shelf and no true minimum.", "top_above_the_reactants_eV": {"covered": {"rev-vdW-DF2": 0.31, "r²SCAN+rVV10": 0.32, "optB88-vdW": 0.34, "RPBE": 0.41, "range": "0.10 eV, 29% of their mean size (0.03 eV without RPBE)"}, "clean": {"rev-vdW-DF2": 0.37, "r²SCAN+rVV10": 0.37, "optB88-vdW": 0.4, "RPBE": 0.54}}, "top_above_the_free_molecule_eV": {"covered": {"rev-vdW-DF2": -0.19, "r²SCAN+rVV10": -0.26, "optB88-vdW": -0.19, "RPBE": 0.49, "range": "0.75 eV, 265% of their mean size (0.07 eV without RPBE)", "signs": "differ, but only by RPBE's"}, "clean": {"rev-vdW-DF2": -0.31, "r²SCAN+rVV10": -0.43, "optB88-vdW": -0.28, "RPBE": 0.25}}, "top_above_the_products_eV": {"covered": {"rev-vdW-DF2": 1.9, "r²SCAN+rVV10": 2.1, "optB88-vdW": 1.94, "RPBE": 1.74, "range": "0.36 eV, 19% of their mean size (0.20 eV without RPBE)"}, "clean": {"rev-vdW-DF2": 1.81, "r²SCAN+rVV10": 1.95, "optB88-vdW": 1.86, "RPBE": 1.71}}, "reaction_energy_eV": {"covered": {"rev-vdW-DF2": -1.59, "r²SCAN+rVV10": -1.78, "optB88-vdW": -1.6, "RPBE": -1.33, "range": "0.45 eV, 29% of their mean size (0.19 eV without RPBE)", "signs": "agree"}, "clean": {"rev-vdW-DF2": -1.43, "r²SCAN+rVV10": -1.58, "optB88-vdW": -1.45, "RPBE": -1.17}}, "rise_of_the_top_from_the_clean_face_eV": {"rev-vdW-DF2": 0.12, "r²SCAN+rVV10": 0.17, "optB88-vdW": 0.1, "RPBE": 0.24, "range": "0.14 eV, 89% of their mean size (0.07 eV without RPBE)", "signs": "agree"}, "rates": {"about": "By transition-state theory, at kT/h over the highest in free energy of the top and the two sides, with no tunnelling, diffusion or count of equivalent paths. Where two fragments meet, a constant is per site, and is to be multiplied by both coverages. The adsorbate's atoms vibrate harmonically on a rigid slab, with imaginary modes and those under 50 cm⁻¹ raised to that, which understates the entropy of what is loosely bound. They leave out the layer's own vibrations and the entropy of its arrangements.", "°C": [200, 300, 400], "forward": {"rev-vdW-DF2_zero_point_change_to_the_top_eV": -0.17, "rev-vdW-DF2_prefactor_over_the_top_at_300_°C_per_s": "2.1e+12", "log10_rate_constant_per_s": {"rev-vdW-DF2": [10.8, 11.1, 11.3], "r²SCAN+rVV10": [10.7, 11.0, 11.2], "optB88-vdW": [10.5, 10.8, 11.0], "RPBE": [9.7, 10.2, 10.5], "range": [1.1, 0.9, 0.8], "range_without_RPBE": [0.3, 0.3, 0.3]}}, "backward": {"rev-vdW-DF2_zero_point_change_to_the_top_eV": -0.07, "rev-vdW-DF2_prefactor_over_the_top_at_300_°C_per_s": "2.6e+13", "log10_rate_constant_per_s": {"rev-vdW-DF2": [-6.2, -2.7, -0.2], "r²SCAN+rVV10": [-8.2, -4.4, -1.7], "optB88-vdW": [-6.6, -3.1, -0.5], "RPBE": [-4.5, -1.3, 1.0], "range": [3.7, 3.1, 2.7], "range_without_RPBE": [2.0, 1.7, 1.5]}}, "from_the_gas": {"about": "Of an ideal gas that is trapped at every collision, and then either leaves or takes this step, on 15 sites a nm². It assumes a free way to where the path begins, which may be a ready hole in the layer, so the real chance may be orders of magnitude lower.", "collisions_per_site_and_s_at_10_Pa": [19000.0, 17000.0, 16000.0], "log10_chance_per_collision_if_the_way_in_is_free": {"rev-vdW-DF2": [-0.2, -0.5, -0.7], "r²SCAN+rVV10": [0.0, -0.2, -0.3], "optB88-vdW": [-0.2, -0.5, -0.7], "RPBE": [-7.0, -6.2, -5.6], "range": [7.0, 6.0, 5.3], "range_without_RPBE": [0.2, 0.3, 0.4]}}}, "in_rev-vdW-DF2": {"apart": {"H2O*": "O to 1 Mo", "H*": "H to 3 Mo", "OH*": "O to 3 Mo"}, "along_the_path": {"before": {"eV_against_the_top_on_the_structures_mesh": -0.15, "parting_O1–H2_Å": 0.98, "bonded": "O to 2 Mo"}, "top": {"eV_against_the_top_on_the_structures_mesh": 0.0, "parting_O1–H2_Å": 1.17, "bonded": "O to 2 Mo"}, "after": {"eV_against_the_top_on_the_structures_mesh": -1.63, "parting_O1–H2_Å": 2.73, "bonded": "O to 2 Mo; H to 2 Mo"}}, "at_the_top": {"bonds_to_the_slab_Å": {"O1–Mo(s)": [2.31, 2.31]}, "own_bonds_Å": {"O1–H2": 1.17, "O1–H3": 0.98}, "bader_charge_e": -0.34, "bader_charges_e": {"O1": -1.16, "H2": 0.26, "H3": 0.56}, "work_function_eV": {"the_layer_alone": 3.5, "with_it": 3.41}, "wavenumbers_cm-1": "1013i 170 200 288 395 580 837 1349 3483", "to_the_nearest_spectators_Å": ["H2–H(l) 2.25", "H3–H(l) 2.35", "H2–H(l) 2.58"], "structure_Å": "O1 0.00 0.00 1.75; H2 0.59 -0.98 1.55; H3 0.24 0.54 2.54; Mo(s) -1.42 0.34 -0.04; Mo(s) 1.36 0.23 -0.11; H(l) -0.33 -2.18 3.22; H(l) -0.65 2.66 3.00; H(l) 2.70 -1.24 3.01"}}, "notes": ["Some of the clean face's values are from a cell of another width."], "doubts": ["The barrier to getting through the layer from the gas has no estimate here, and may be what limits this step."], "run_times": ["a search for a fragment's layers with the learned potential PET-MAD (226 atoms): 4,236 s on 16 vCPUs (AMD EPYC).", "anneals by molecular dynamics, and relaxations with a learned potential, and not DFT (170 atoms): 142 s on one shared H100.", "relaxations with a learned potential, and not DFT (170 atoms): 2 s on one shared H100.", "rev-vdW-DF2 relaxation of a slab in our DFT code, 4 runs (170 atoms): 277 to 563 s each on 16 vCPUs (AMD EPYC).", "a run of our DFT code that needed more memory, 2 runs (170 to 173 atoms): 297 to 378 s each on 16 vCPUs (AMD EPYC).", "rev-vdW-DF2 single point on a slab in our DFT code, with a search for lower electronic states, 2 runs (170 to 173 atoms): 303 to 355 s each on 32 vCPUs (AMD EPYC, Intel Xeon).", "a search for a fragment's poses with the learned potential PET-MAD (103 atoms): 180 s on 16 vCPUs (Intel Xeon).", "a search for a step's saddles with the learned potential PET-MAD, 2 runs (103 to 173 atoms): 1,016 to 2,638 s each on 16 vCPUs (AMD EPYC).", "a search for a fragment's poses among spectators with the learned potential PET-MAD (173 atoms): 1,718 s on 16 vCPUs (Intel Xeon).", "rev-vdW-DF2 search for a saddle and its ends in our DFT code, with the learned potential PET-MAD choosing the steps (173 atoms): 2,913 s on 16 vCPUs (AMD EPYC).", "r²SCAN+rVV10 single point on a slab in our DFT code, with a search for lower electronic states, 2 runs (170 to 173 atoms): 345 to 416 s each on 16 vCPUs (AMD EPYC).", "optB88-vdW single point on a slab in our DFT code, with a search for lower electronic states, 2 runs (170 to 173 atoms): 108 to 123 s each on 16 vCPUs (AMD EPYC).", "RPBE single point on a slab in our DFT code, with a search for lower electronic states, 2 runs (170 to 173 atoms): 95 to 316 s each on 16 vCPUs (AMD EPYC, Intel Xeon).", "rev-vdW-DF2 single point on a slab in our DFT code, with a search for lower electronic states (170 atoms): 82 s on 16 vCPUs (AMD EPYC).", "rev-vdW-DF2 force constants of an adsorbate by finite differences in our DFT code (173 atoms): 2,185 s on 16 vCPUs (Intel Xeon)."]}